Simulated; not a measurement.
{"subject": "Diffusion of one N adatom on W(211)", "series": ["Adatoms on W(211), in which the adatom changes", "N adatoms on metals' bcc (211) faces, in which the substrate's metal changes"], "substrate": "The cell has W₈₄ and one adatom, in 10.93 × 13.38 Å at 90°, and is 23.1 Å high. It was cut from the bcc crystal (a = 3.154 Å in PBEsol), with close-packed rows along x, and its lowest 36 atoms are held. The clean slab was relaxed in each semilocal method, also from one random shake, which found nothing lower by over 0.02 eV. No other reconstruction was tried, whatever the real face does.", "method": {"PBEsol": "Plane-wave PAW in the DFT code, with a cutoff of 510 eV (the middle of a smooth one), 3 × 3 k-points centred on Γ, Gaussian smearing of 0.15 eV extrapolated to zero, and a dipole correction. Sites and saddles were run without spin, unless a test of each found a lower magnetic state. Each site and saddle is converged to 0.03 eV/Å on DFT's own forces, and each saddle's DFT curvature along its path is negative or nearly zero, unless a doubt says otherwise. Forces had an SCF tolerance of 1e-6 eV an atom, which is looser than the default. Each energy had the default, and the program's search for lower electronic states. In a magnetic slab that search keeps the order of the slab's moments.", "r²SCAN+rVV10": "Converged in the same way at its own lattice constant (+0.2%), with a cutoff of 510 eV. Its points began at PBEsol's, and it had no search of its own for other sites or paths.", "RPBE": "Converged in the same way at its own lattice constant (+1.4%), with a cutoff of 510 eV. Its points began at PBEsol's, and it had no search of its own for other sites or paths.", "search": "The learned potential PET-MAD-S v1.6.0, corrected to this case's 20 PBEsol points, proposed the structures. From 9 unlike places it found 3 sites and traced 9 paths between sites. Exchange with the surface's atoms isn't covered. Every energy here is DFT's, but which sites a saddle joins, and the stability of each point in other directions, rest on that corrected potential.", "left_out": "The energies have no zero-point or thermal part, and no spin–orbit coupling. The cell is neutral, and the surface has no defects but those named."}, "known_errors": ["Against 87 measured barriers on flat faces, mostly of metals, r²SCAN+rVV10's median error is 26% (0.08 eV), more often too high than too low, which misses our mark of 20%. Between cases that share an adatom or a substrate and differ by over 0.1 eV, it has the right order in 169 of 186 pairs, with a mean error of 47% of the mean difference. The measurements have errors too, and those of different laboratories sometimes differ severalfold. On the 67 that all three have, the median errors are 25% in r²SCAN+rVV10, 26% in PBEsol and 19% in RPBE.", "Against 26 measured adsorption energies of metal atoms, nearly all on metals, r²SCAN+rVV10's median error is 26% (0.53 eV; always guessing the measured median gives 15%), and it binds too strongly in 21. That misses our mark of 10%.", "A harder search from other starts, begun on another potential, was made for 24 random cases of this sort. It changed none of 31 barriers by over 0.03 eV, and 2 more had a value in only one of the searches. Rearranged structures are only met by chance, and it met one over 0.1 eV below the usual search's lowest in 1 of those cases. In one its lowest site was 1.6 eV (20%) higher.", "In 15 random cases on flat metals, two more layers with a finer k-mesh and more vacuum changed barriers by a mean of 0.01 eV (2% of their mean size) and at most 0.03 eV, and adsorption energies by a mean of 0.04 eV (1% or less of their mean size) and at most 0.14 eV. In 1 case the larger cell gave no barrier. In one more the two cells' lowest sites were unlike structures, 2.8 eV apart.", "In 11 random cases on flat metals, a wider cell changed barriers by a mean of 0.01 eV (3% of their mean size) and at most 0.07 eV, and adsorption energies by a mean of 0.04 eV (1% of their mean size) and at most 0.11 eV. In one more the two cells' lowest sites were unlike structures, 1.1 eV apart."], "meanings": "An adsorption energy is from the clean slab and the free atom, and is negative where the atom binds. A barrier for hopping is the highest saddle on the lowest route that was found from the adatom's lowest site to a copy of it, less that site's energy. A structure counts as rearranged, and not as a site, if an atom of the slab has left its place, or if the adatom lies over 2 Å below where it would touch the slab from above (by covalent radii).", "doubts": ["Some of these results are doubtful; see the notes after them."], "energies_eV": {"barrier for hopping, in the easiest direction": {"PBEsol": 0.829, "r²SCAN+rVV10": 0.874, "RPBE": 0.85}, "barrier for hopping, in any other direction": {"PBEsol": 1.163, "r²SCAN+rVV10": 1.204, "RPBE": 1.094}, "adsorption energy": {"PBEsol": -7.219, "r²SCAN+rVV10": -6.611, "RPBE": -6.365}}, "agreement_between_methods": ["The barrier for hopping spans 0.045 eV among these 3 methods, or 5% of their mean size.", "The adsorption energy spans 0.854 eV among these 3 methods, or 13% of their mean size.", "They agree on the sign of each energy that more than one of them gives."], "rates_per_second": {"about": "At 25, 100, 250 and 400 °C, for crossing one copy of that saddle from the site that its barrier counts from, by transition-state theory with no tunnelling or recrossing. Every method takes PBEsol's prefactors, which treat the adatom alone, on a held slab, as a quantum harmonic oscillator. The prefactors haven't been checked against measurements, and an error of 0.1 eV in a barrier changes a rate 49-fold at 25 °C and 5.6-fold at 400 °C.", "hopping, in the easiest direction": {"prefactor": "1.3e13, 1.2e13, 1.1e13, 1.1e13 (from vibrations of 9.8, 15.8 and 17.7 THz at the site, and 15.1 and 16.9 THz across the saddle)", "PBEsol": "1.2e-1, 7.5e1, 1.2e5, 6.9e6", "r²SCAN+rVV10": "2.1e-2, 1.9e1, 4.3e4, 3.2e6", "RPBE": "5.4e-2, 3.9e1, 7.3e4, 4.8e6", "fastest_over_slowest": "5.8, 4.1, 2.7, 2.2"}, "hopping, in any other direction": {"prefactor": "1.1e13, 1.0e13, 1.0e13, 1.0e13 (from vibrations of 9.8, 15.8 and 17.7 THz at the site, and 15.1 and 18.5 THz across the saddle)", "PBEsol": "2.4e-7, 2.1e-3, 6.3e1, 2.0e4", "r²SCAN+rVV10": "4.8e-8, 5.7e-4, 2.6e1, 9.7e3", "RPBE": "3.5e-6, 1.8e-2, 2.9e2, 6.5e4", "fastest_over_slowest": "72, 31, 11, 6.7"}}, "routes_in_PBEsol": {"barrier for hopping, in the easiest direction": "The route runs across the close-packed rows. On the corrected potential the route has 3 moves, of 2.3, 1.2 and 1.2 Å, and advances by (0.0, 4.5) Å.", "barrier for hopping, in any other direction": "The route runs along the close-packed rows. On the corrected potential the route has 2 moves, of 1.7 and 2.0 Å, and advances by (-2.7, 0.0) Å."}, "sites_and_saddles_in_PBEsol": {"lowest site": {"nearest_neighbours_A": "2 W at 1.95, 1 W at 2.08", "height_over_the_clean_slab's_outermost_atom_A": 0.75, "most_displaced_atom_of_the_slab": "W, by 0.20 Å", "adatom's_Bader_charge_e": -1.29, "adatom's_Hirshfeld_moment_muB": 0.0, "change_in_the_work_function_eV": 0.05, "atoms_around_the_adatom_A": "N 0.00 0.00 0.00; W 1.41 -1.15 -0.69; W -1.52 -0.98 -0.73; W 0.26 1.16 -1.71; W -2.52 1.20 -1.87; W -0.68 -1.05 -3.14; W 3.00 1.16 -1.84; W 1.23 3.43 -0.75; W 0.25 -3.28 -1.84; W -1.51 3.43 -0.75; W 2.09 -1.05 -3.15"}, "saddle of the hop in the easiest direction": {"energy_over_the_lowest_site_eV": 0.829, "nearest_neighbours_A": "1 W at 1.93, 1 W at 2.00", "height_over_the_clean_slab's_outermost_atom_A": 0.53, "most_displaced_atom_of_the_slab": "W, by 0.07 Å", "adatom's_Bader_charge_e": -1.25, "adatom's_Hirshfeld_moment_muB": 0.0, "change_in_the_work_function_eV": 0.01, "adatom's_rough_share_of_the_motion_along_the_path": 0.95, "atoms_around_the_adatom_A": "N 0.00 0.00 0.00; W -0.82 -1.67 -0.51; W 1.00 0.63 -1.61; W -1.78 0.60 -1.58; W 1.97 -1.62 -0.51; W -0.79 2.87 -0.52; W 0.02 -1.64 -2.93; W 2.00 2.89 -0.54; W -3.53 -1.67 -0.53; W 0.02 2.83 -2.91; W 3.70 0.61 -1.63"}, "saddle of the hop in another direction": {"energy_over_the_lowest_site_eV": 1.163, "nearest_neighbours_A": "1 W at 1.87, 1 W at 1.96", "height_over_the_clean_slab's_outermost_atom_A": 0.66, "most_displaced_atom_of_the_slab": "W, by 0.16 Å", "adatom's_Bader_charge_e": -1.18, "adatom's_Hirshfeld_moment_muB": 0.0, "change_in_the_work_function_eV": 0.04, "adatom's_rough_share_of_the_motion_along_the_path": 0.88, "atoms_around_the_adatom_A": "N 0.00 0.00 0.00; W 0.44 -1.74 -0.56; W -0.69 0.62 -1.73; W 2.11 0.57 -1.75; W 0.33 2.82 -0.65; W -2.40 -1.68 -0.65; W 3.13 -1.70 -0.66; W 1.15 -1.66 -3.05; W -1.56 -1.66 -3.02; W -2.42 2.85 -0.67; W -3.39 0.58 -1.75"}, "other site 1": {"energy_over_the_lowest_site_eV": 0.159, "nearest_neighbours_A": "2 W at 1.89", "height_over_the_clean_slab's_outermost_atom_A": 1.36, "most_displaced_atom_of_the_slab": "W, by 0.13 Å", "adatom's_Bader_charge_e": -1.16, "adatom's_Hirshfeld_moment_muB": 0.0, "change_in_the_work_function_eV": 0.22, "atoms_around_the_adatom_A": "N 0.00 0.00 0.00; W 1.38 0.00 -1.29; W -1.41 0.00 -1.25; W 0.39 -2.23 -2.49; W 0.39 2.23 -2.49; W -0.54 0.00 -3.74; W -2.36 -2.23 -2.45; W -2.36 2.23 -2.45"}}, "clean_surface": {"work_function_eV": {"PBEsol": 4.35, "r²SCAN+rVV10": 4.4, "RPBE": 4.12}, "top_layer's_d_band_centre_from_the_Fermi_level_eV": {"PBEsol": {"W": -0.02}}, "largest_Hirshfeld_moment_of_an_atom_muB": {"PBEsol": 0.0, "r²SCAN+rVV10": 0.44, "RPBE": 0.0}}, "free_atom": {"moment_muB": {"PBEsol": 3.0, "r²SCAN+rVV10": 3.0, "RPBE": 3.0}}, "notes_on_the_results": {"doubts": ["For the lowest site, saddle of the hop in the easiest direction, saddle of the hop in another direction, other site 1 and clean slab, the program warned in r²SCAN+rVV10 that it couldn't confirm the electronic state as the lowest.", "The clean slab is magnetic in r²SCAN+rVV10 (up to 0.44 μB on an atom), but not in PBEsol and RPBE. That magnetism may be an error of the functional, which its values then carry."]}, "run_times": ["r²SCAN+rVV10 relaxation of a bulk metal in the DFT code (1 atoms): 9 s on 8 vCPUs (AMD EPYC).", "r²SCAN+rVV10 relaxation of a clean slab (84 atoms): 4,214 s on 16 vCPUs (AMD EPYC).", "PBEsol relaxation of a bulk metal in the DFT code (1 atoms): 8 s on 8 vCPUs (AMD EPYC).", "PBEsol relaxation of a clean slab, 2 runs (84 atoms): 179 to 301 s each on 16 vCPUs (AMD EPYC).", "search for sites and paths on the learned potential PET-MAD-S v1.6.0 (85 atoms): 126 s on 8 vCPUs (Intel Xeon).", "PBEsol single points that steer the search in the DFT code, 2 runs (85 atoms): 13 to 20 s each on one H100.", "search for sites and paths on the learned potential PET-MAD-S v1.6.0, corrected to the DFT points so far, 3 runs (85 atoms): 219 to 314 s each on 8 vCPUs (AMD EPYC).", "PBEsol points that settle a minimum, and its search for lower states, in the DFT code, 2 runs (85 atoms): 43 to 53 s each on one H100.", "PBEsol points that settle a saddle, and its search for lower states, in the DFT code, 2 runs (85 atoms): 42 to 53 s each on one H100.", "PBEsol single point of a clean slab, with the search for lower states, in the DFT code (84 atoms): 27 s on one H100.", "PBEsol states of a free atom in the DFT code (1 atoms): 15 s on 8 vCPUs (AMD EPYC).", "PBEsol single points for the adatom's vibrations in the DFT code, 3 runs (85 atoms): 26 to 32 s each on one H100.", "r²SCAN+rVV10 single point of a clean slab, with the search for lower states, in the DFT code (84 atoms): 134 s on one H100.", "r²SCAN+rVV10 states of a free atom in the DFT code (1 atoms): 41 s on 8 vCPUs (AMD EPYC).", "r²SCAN+rVV10 points that settle a minimum, and its search for lower states, in the DFT code, 2 runs (85 atoms): 156 to 193 s each on one H100.", "r²SCAN+rVV10 points that settle a saddle, and its search for lower states, in the DFT code, 2 runs (85 atoms): 163 to 203 s each on one H100.", "RPBE relaxation of a bulk metal in the DFT code (1 atoms): 7 s on 8 vCPUs (AMD EPYC).", "RPBE relaxation of a clean slab, 2 runs (84 atoms): 270 to 388 s each on 16 vCPUs (AMD EPYC).", "RPBE single point of a clean slab, with the search for lower states, in the DFT code (84 atoms): 29 s on one H100.", "RPBE states of a free atom in the DFT code (1 atoms): 16 s on 8 vCPUs (AMD EPYC).", "RPBE points that settle a minimum, and its search for lower states, in the DFT code, 2 runs (85 atoms): 43 to 62 s each on one H100.", "RPBE points that settle a saddle, and its search for lower states, in the DFT code, 2 runs (85 atoms): 46 to 70 s each on one H100."]}